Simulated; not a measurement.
{"series": "Competing phases: rutile TiO₂ with 2 Sc for Ti in 8 formula units, made neutral, in the lowest arrangement found, stress-free", "what_changes": "what makes it neutral", "about": "These values are gathered from the members' own records, and the series may have further members that aren't given here. A pair of members is compared in the methods that have both. The methods disagree on it if two put it in opposite orders, each by more than any stated margin, and it's otherwise too close to tell if one is within that margin. Signs are counted likewise. A percentage is null where the mean size is within the margin. Agreement between methods doesn't show that they're right.", "quantities": [{"quantity": "the anatase phase's energy over the rutile one's, in meV per formula unit", "methods_and_checks": ["DFT in VASP at 0 K, in small ordered cells, from structures that the learned potential PET-MAD proposed. Each functional has its own relaxations, but for HSE06, which is on the r²SCAN+rVV10 structures. Of the checks against measurements that bear on such cells, r²SCAN+rVV10 passed none and missed 1, as the members' records say. A doped cell is one arrangement in one shape of cell, either of which can decide the sign of a change. Every method here puts undoped anatase, brookite and α-PbO₂-type TiO₂ below rutile, though all three are measured to lie above it."], "members": [{"member": "1 Mo for Ti", "note": "As the cell repeats, its added Mo and Sc atoms form endless rows of sites under 4.7 Å apart.", "r²SCAN+rVV10": 27.5, "PBEsol": -33.5, "LDA": -19.1, "HSE06": -43.5}, {"member": "1 O vacancy", "note": "As the cell repeats, its added Sc atoms form endless sheets of sites under 4.7 Å apart. From some starts the learned potential relaxed the anatase cell into another structure, which it put about 76 meV per formula unit lower, so that cell is probably only metastable. The anatase cell may be better seen as another phase, since in r²SCAN+rVV10 1 of its Ti's octahedra has twisted into a trigonal prism. The anatase cell is partly rebuilt, since its framework has 2 bonds that the ideal phase lacks. The anatase cell is at the edge of what counts as that phase, since in r²SCAN+rVV10 and the LDA its bonds or its shape have changed by more than the search itself allowed.", "r²SCAN+rVV10": -35.4, "PBEsol": -40.7, "LDA": -34.5, "HSE06": -23.9}, {"member": "1 W for Ti", "note": "As the cell repeats, its added Sc and W atoms form an endless network of sites under 4.7 Å apart.", "r²SCAN+rVV10": 10.0, "PBEsol": -47.2, "LDA": -19.9, "HSE06": -78.2}, {"member": "2 Cl for O", "note": "As the cell repeats, its added Sc atoms form endless sheets of sites under 4.7 Å apart. The anatase cell ends in a different form in each functional, so their values are for different structures, in which some distances differ by about 1.8 Å or more, even at one volume. The functionals end in different forms of the anatase cell, whose framework's bonds number 42 in r²SCAN+rVV10, 42 in PBEsol and 46 in the LDA.", "r²SCAN+rVV10": 45.7, "PBEsol": -16.8, "LDA": 40.4, "HSE06": -70.8}, {"member": "2 F for O", "note": "As the cell repeats, its added Sc atoms form endless rows of sites under 4.7 Å apart.", "r²SCAN+rVV10": 47.9, "PBEsol": -15.0, "LDA": 18.4, "HSE06": -40.5}, {"member": "2 Sb for Ti", "note": "As the cell repeats, its added Sc and Sb atoms form endless sheets of sites under 4.7 Å apart.", "r²SCAN+rVV10": 80.1, "PBEsol": 12.0, "LDA": 44.4, "HSE06": -8.9}, {"member": "2 Ta for Ti", "note": "As the cell repeats, its added Sc and Ta atoms form an endless network of sites under 4.7 Å apart.", "r²SCAN+rVV10": 9.9, "PBEsol": -53.8, "LDA": -25.8, "HSE06": -81.3}, {"member": "2 interstitial H", "note": "As the cell repeats, its added Sc atoms form endless rows of sites under 4.7 Å apart.", "r²SCAN+rVV10": 46.5, "PBEsol": -4.6, "LDA": 22.6, "HSE06": -29.0}, {"member": "2 interstitial Li", "note": "As the cell repeats, its added Sc and Li atoms form an endless network of sites under 4.7 Å apart.", "r²SCAN+rVV10": -15.2, "PBEsol": -61.7, "LDA": -45.4, "HSE06": -73.8}], "agreement": {"margin": 1.5, "all methods": {"on_each_member's_sign": {"agree": 2, "disagree": 7}, "on_each_pair's_order": {"agree": 21, "disagree": 12, "too_close_to_tell": 3}}, "PBEsol against r²SCAN+rVV10": {"on_each_member's_sign": {"agree": 3, "disagree": 6}, "on_each_pair's_order": {"agree": 30, "disagree": 3, "too_close_to_tell": 3}, "mean_difference": -53.1, "mean_absolute_difference_as_percent_of_the_mean_size": 150.3, "mean_absolute_difference_in_changes_between_members_as_percent_of_their_mean_size": 43.6}, "LDA against r²SCAN+rVV10": {"on_each_member's_sign": {"agree": 6, "disagree": 3}, "on_each_pair's_order": {"agree": 30, "disagree": 2, "too_close_to_tell": 4}, "mean_difference": -26.2, "mean_absolute_difference_as_percent_of_the_mean_size": 74.7, "mean_absolute_difference_in_changes_between_members_as_percent_of_their_mean_size": 40.2}, "HSE06 against r²SCAN+rVV10": {"on_each_member's_sign": {"agree": 2, "disagree": 7}, "on_each_pair's_order": {"agree": 23, "disagree": 10, "too_close_to_tell": 3}, "mean_difference": -74.1, "mean_absolute_difference_as_percent_of_the_mean_size": 216.8, "mean_absolute_difference_in_changes_between_members_as_percent_of_their_mean_size": 86.6}}}, {"quantity": "the α-PbO₂-type phase's energy over the rutile one's, in meV per formula unit", "methods_and_checks": ["DFT in VASP at 0 K, in small ordered cells, from structures that the learned potential PET-MAD proposed. Each functional has its own relaxations, but for HSE06, which is on the r²SCAN+rVV10 structures. Of the checks against measurements that bear on such cells, r²SCAN+rVV10 passed none and missed 1, as the members' records say. A doped cell is one arrangement in one shape of cell, either of which can decide the sign of a change. Every method here puts undoped anatase, brookite and α-PbO₂-type TiO₂ below rutile, though all three are measured to lie above it."], "members": [{"member": "1 Mo for Ti", "note": "As the cell repeats, its added Mo and Sc atoms form endless rows of sites under 4.7 Å apart.", "r²SCAN+rVV10": -55.9, "PBEsol": -45.9, "LDA": -64.4, "HSE06": -25.2}, {"member": "1 O vacancy", "note": "As the cell repeats, its added Sc atoms form endless sheets of sites under 4.7 Å apart. The α-PbO₂-type cell is partly rebuilt, since its framework has 6 bonds that the ideal phase lacks. The α-PbO₂-type cell is at the edge of what counts as that phase, since in r²SCAN+rVV10, PBEsol and the LDA its bonds or its shape have changed by more than the search itself allowed.", "r²SCAN+rVV10": -14.9, "PBEsol": -14.4, "LDA": -59.7, "HSE06": 33.5}, {"member": "1 W for Ti", "note": "As the cell repeats, its added Sc and W atoms form an endless network of sites under 4.7 Å apart.", "r²SCAN+rVV10": -65.1, "PBEsol": -52.0, "LDA": -58.8, "HSE06": -51.5}, {"member": "2 Cl for O", "note": "As the cell repeats, its added Sc atoms form endless sheets of sites under 4.7 Å apart. The α-PbO₂-type cell is partly rebuilt, since its framework has 2 bonds that the ideal phase lacks.", "r²SCAN+rVV10": -10.0, "PBEsol": -9.4, "LDA": -8.0, "HSE06": -3.7}, {"member": "2 F for O", "note": "As the cell repeats, its added Sc atoms form endless rows of sites under 4.7 Å apart.", "r²SCAN+rVV10": -32.5, "PBEsol": -21.9, "LDA": -34.4, "HSE06": -9.2}, {"member": "2 Sb for Ti", "note": "As the cell repeats, its added Sc and Sb atoms form endless sheets of sites under 4.7 Å apart. The α-PbO₂-type cell is partly rebuilt, since its framework has 4 bonds that the ideal phase lacks.", "r²SCAN+rVV10": -58.3, "PBEsol": -45.2, "LDA": -63.0, "HSE06": -30.3}, {"member": "2 Ta for Ti", "note": "As the cell repeats, its added Sc and Ta atoms form an endless network of sites under 4.7 Å apart.", "r²SCAN+rVV10": -69.4, "PBEsol": -59.9, "LDA": -69.3, "HSE06": -53.3}], "agreement": {"margin": 1.5, "all methods": {"on_each_member's_sign": {"agree": 6, "disagree": 1}, "on_each_pair's_order": {"agree": 15, "disagree": 4, "too_close_to_tell": 2}}, "PBEsol against r²SCAN+rVV10": {"on_each_member's_sign": {"agree": 7, "disagree": 0}, "on_each_pair's_order": {"agree": 20, "disagree": 0, "too_close_to_tell": 1}, "mean_difference": 8.2, "mean_absolute_difference_as_percent_of_the_mean_size": 18.8, "mean_absolute_difference_in_changes_between_members_as_percent_of_their_mean_size": 21.0}, "LDA against r²SCAN+rVV10": {"on_each_member's_sign": {"agree": 7, "disagree": 0}, "on_each_pair's_order": {"agree": 16, "disagree": 3, "too_close_to_tell": 2}, "mean_difference": -7.36, "mean_absolute_difference_as_percent_of_the_mean_size": 22.3, "mean_absolute_difference_in_changes_between_members_as_percent_of_their_mean_size": 58.8}, "HSE06 against r²SCAN+rVV10": {"on_each_member's_sign": {"agree": 6, "disagree": 1}, "on_each_pair's_order": {"agree": 20, "disagree": 1}, "mean_difference": 23.8, "mean_absolute_difference_as_percent_of_the_mean_size": 54.4, "mean_absolute_difference_in_changes_between_members_as_percent_of_their_mean_size": 56.6}}}]}